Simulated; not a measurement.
{"formula": "TbRhIn5", "space_group": "P4/mmm", "property": "surface energy and work function", "of": {"face": "(1 0 0)", "termination": "half a plane of In, with TbRhIn2 at 2.31 Å beneath it as cut"}, "method": {"name": "r²SCAN on a slab", "program": "our DFT code", "known_error": "In our r²SCAN tests, work functions were 0.2 eV too low on average and up to 0.7 (37 faces of 16 crystals), and five elements' mean surface energies within 21% of measurement; compounds' are untested."}, "notes": ["The surface stress is rough: in our test on one face of a metal, it went from 0.8 to 1.9 N/m with the mesh and the thickness.", "The cut leaves half of one plane on each side, and a face that ends in a whole plane can have very different values.", "The cut breaks 20.3 In–In (2.95 to 3.27 Å), 11.6 Tb–In (3.22 to 3.27 Å) and 5.8 Rh–In (2.74 Å) bonds per nm², for the two new faces together.", "The slab is bare and stoichiometric. A learned potential (PET-OMat) chose its cut and starting positions, from which r²SCAN relaxed it. A reconstruction may have been missed, and no other thickness was tried.", "The remaining notes are on the crystal's structure and ground state.", "Tb is calculated as trivalent, with its 4f electrons held in the core, so their moment and levels are left out. Its PAW file is pslibrary's, regenerated with an added f projector that was set by agreement with VASP."], "values": {"surface_energy_J_per_m2": 1.02, "work_function_eV": 4.26, "tensile_surface_stress_averaged_over_directions_N_per_m": 1.7, "outer_atoms_move_out_from_slab_middle_A": {"In": 0.0}}, "structure": {"cell": {"a": 4.627, "c": 7.445}, "sites": [["Tb", "1a", 0, 0, 0], ["Rh", "1b", 0, 0, 0.5], ["In", "1c", 0.5, 0.5, 0], ["In", "4i", 0, 0.5, 0.3016]], "relaxed_in": "r²SCAN", "starting_structure": "a measured one from the Crystallography Open Database", "slab": {"atoms": 42, "thickness_A": 13.9, "surface_cell": {"a": 4.63, "b": 14.89, "gamma": 90.0}}}, "ground_state": {"method": "r²SCAN", "program": "our DFT code", "energy_above_hull_meV_per_atom": 0, "magnetic_order_without_4f_moments": "none"}, "notes_on_the_results": {"notes": ["Another cut of this face gives 0.97 J/m², as the mean of its two sides."]}, "run_times": {"this_property": ["The learned potential PET-OMat, first guess at the structure, which DFT may not use (7 atoms): 9 s on 4 vCPUs (AMD EPYC).", "The learned potential PET-OMat, screening and relaxations of candidate slabs, 3 runs (at most 112 atoms): from 40 s (1 face) to 4.2 min (13 faces) on 16 vCPUs (AMD EPYC), summing to 5.6 min.", "Our DFT code, r²SCAN relaxation in a fixed cell, 4 runs (cell with vacuum): from 18 s (14 atoms, 64 k-points, 4 steps) to 66 s (35 atoms, 24 k-points, 5 steps) on 16 vCPUs (AMD EPYC), summing to 3.0 min.", "Our DFT code, r²SCAN single point, 4 runs: from 22 s (14 atoms, 720 k-points) to 75 s (42 atoms, 48 k-points, cell with vacuum) on 16 vCPUs (AMD EPYC), summing to 3.4 min.", "Our DFT code, r²SCAN single point, 4 runs: from 23 s (7 atoms, 1,296 k-points) to 56 s (7 atoms, 1,458 k-points) on 4 vCPUs (AMD EPYC), summing to 2.8 min.", "Together these used 3.4 vCPU-hours.", "These runs were for 4 cuts of its faces together."]}}